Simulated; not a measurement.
{"title": "Selective deposition: binding and first reactions of CCTBA [dicobalt hexacarbonyl tert-butylacetylene] on amorphous Si₃N₄ with 4.3 NH₂ and 4.3 NH per nm²", "notation": "A star marks what is bound to the surface. ·H marks a molecule or ligand that has taken up a hydrogen. CO is carbonyl.", "series": [{"series": "Selective deposition: CCTBA [dicobalt hexacarbonyl tert-butylacetylene] on each surface", "what_changes": "the surface"}, {"series": "Selective deposition: each precursor on amorphous Si₃N₄ with 4.3 NH₂ and 4.3 NH per nm²", "what_changes": "the precursor"}], "method": {"slab": "The slab was cut from a glass that learned NEP potentials quenched from the melt, and that r²SCAN+rVV10 relaxed to zero stress. Its lower part is held, and the cut bonds there are capped with H. The learned PET-MAD-S 1.6 annealed both the glass and the slab's top, and r²SCAN+rVV10 then chose among several forms. For this record DFT relaxed all but the 39 held atoms of the slab's 105 (Si₃₁N₄₆H₂₈), in a periodic cell of 10.73 by 10.87 Å at 87° (1.16 nm²) that is 32.5 Å high.", "dft": "Plane-wave PAW DFT in our DFT code, with a cutoff of 540 eV (around which the plane waves fade out), the Γ point alone, Gaussian smearing of 0.01 eV and a dipole correction. Each gas is one molecule in a box, at the same cutoff. Structures were converged on r²SCAN+rVV10's own forces, to 0.03 eV/Å unless a doubt says otherwise, by our optimiser, in which a learned potential only chooses the next point. Each energy is then a single point with a search for lower electronic states, magnetic ones included. The values in HSE06-D3(BJ), optB88-vdW, rev-vdW-DF2 and ωB97M-V are such single points on r²SCAN+rVV10's structures, and not those methods' own minima or saddles.", "search_for_poses": "Poses of the whole molecule were proposed by the learned potential PET-MAD-S 1.6.0 and another learned potential, from 240 starts and by brief heating. DFT relaxed 7 of the lowest. The bound state is the lowest that stayed whole, of those and of the reactions' own starts, and a lower one may exist.", "search_for_reactions": "The sorts of reaction were chosen by rule, from the molecule's groups and the face's sites. Each was searched with the potential PET-MAD (PET-MAD-S 1.6, learned from r²SCAN without spin), with D3(BJ) added, from many docked starts at a few sites of each kind and from the lowest poses, by climbing from half-made bonds and by driving them. A second search with a learned potential proposed further paths. DFT followed the likeliest paths of the likeliest sorts, going by their tops and by how firmly their products are held. A product is its own path's, and a lower one may lie at another site. A saddle has a negative curvature in DFT, and was followed down on both sides. No barrier was searched for between the gas, the bound state and a path's own start. A lower path, or another reaction altogether, may exist.", "warnings": "The optimiser's points go through the program's interface for dynamics, which can warn of a trajectory's energy whenever the search jumps to an unrelated structure. A real change of electronic state at a given structure shows against its single point, and is then listed as a doubt.", "states": "All of these are r²SCAN+rVV10's, unless a key names another method. An atom's number is its place in the cell, and a bonded neighbour is any atom within about 1.3 times the sum of the covalent radii, which at a saddle can be a mere contact. Energies count from the surface before the step, with any arriving gas far away. An imaginary wavenumber is from DFT's curvature along a direction that the optimiser's model gave, so its size is a lower limit. Atoms' moments are Hirshfeld's. A slab's gap and edges are those of the whole thin slab at its k-points, surface states and underside included, so they aren't the material's own. Where a molecule has no bound empty level, its LUMO is a state of its box. The dipole is the whole cell's, and is positive where its positive end is on top. Lists of vibrations hold the other atoms still, and so can give a smaller imaginary one. Positions are those of the molecule and the atoms that hold it, with the vacuum along +z."}, "known_errors": ["This method's transition states missed our check against measurements: r²SCAN+rVV10 put 18 of 19, mostly of small molecules on silicon and metals, lower against the gas than experiments do, and was off by 0.38 eV on average (76% of their mean size, or 3.7 decades in a rate at 250 °C), and rev-vdW-DF2 by 0.30 eV (59%). A second check judged r²SCAN+rVV10's mean errors by pass marks that we fixed beforehand. Its measurements are mostly of small molecules, and its desorptions mostly of weakly bound ones, near 200 K. The 55 free-energy barriers to desorption from metals were 22% off, mostly too high, which passes, but is no better than guessing one value for all (rev-vdW-DF2 was 30% off, mostly too low, and misses). Without Au and Ag r²SCAN+rVV10's error is 32%, which would miss. The 31 on bare oxides and graphite were 18% off, which passes (rev-vdW-DF2 was 29% off, and misses). The 20 prefactors of desorption were 1.5 decades off, mostly too high, which only just passes, but is no better than guessing one value for all. The 16 free-energy barriers to a first reaction on metals were 26% off, mostly too low, which misses (rev-vdW-DF2 was 26% off, mostly too low, and misses). The 14 free-energy barriers to a layer's decomposition on metals were 51% off, mostly too high, which misses, and is no better than guessing one value for all (rev-vdW-DF2 was 50% off, and misses). The worst was four times too high, in a perfect layer that left its fragments no free site, and 3 more layers gave no value. The 10 chances that a precursor reacts at a collision were 4.2 decades off, too high in 8, which misses, and is no better than guessing one value for all (rev-vdW-DF2 was 4.0 decades off, too high in 8, and misses). About half of those references are our estimates from the dose that saturates a face, whereas the calculation is for its best site. The 12 chances that H₂ or CH₄ reacts at a collision with a metal were 1.6 decades off, too high in 12, which passes (rev-vdW-DF2 was 1.0 decades off, too high in 10, and passes). The 43 full layers' densities were 27% off, which misses. On metals the outcome was right for 42 of 43 molecules that react on heating, and 18 of 27 that leave whole, which misses. Another 5 of its slowest cases hadn't ended. No rate was checked for a precursor of Mo, Ru or Hf, on a native oxide, or for any precursor on a layer.", "In r²SCAN+rVV10, 39 bound states moved by 0.02 eV on average (1% of the binding), and by 0.2 eV at most. The tops of 34 fastest reactions moved by 0.11 eV (11% of the barrier): four were lower by 0.1 to 0.5 eV, and three were higher, the worst by 0.8 and 1.2 eV. Once a slower reaction's top fell by 0.5 eV, which made it the fastest. Both searches share their potentials and their rules for sites, so they can miss the same path.", "Four cases with cobalt's spin, three of them on its oxide, were repeated in VASP as r²SCAN+rVV10 single points. Of their 14 energies, 12 agree within 0.03 eV (by 1% of their mean size, on average). The other two are 0.4 and 1.1 eV higher in VASP (32% and 24%), which kept another spin in the first, and probably another electronic state in the second. Two repeats on the metal didn't finish.", "Outside the rates, energies are electronic ones, extrapolated to no smearing, with no zero-point, thermal or entropy terms and no spin–orbit coupling. They hold for this slab and coverage, and the slab's size wasn't varied for this case.", "The face is one ideal slab, without steps, defects or impurities other than any that its description names, and it carries one such molecule in each cell.", "These are calculated steps on ideal slabs, and no forecast of whether or where a film grows, even where the methods agree. A rule that we built on such steps called 22 of 50 published cases of selective deposition rightly (44%), where always saying “no selectivity” gets 25.", "The Si₃N₄ slab isn't in its lowest form. The values here count from the slab as it was prepared, unless they say otherwise."], "doubts": ["This is one patch of 1.2 nm² of one glass, whose sites differ from each other and from other patches'. Its top has tetrahedra that share an edge, which may be unusually reactive.", "Some of these results are doubtful; see the notes after them."], "binding": {"value": {"quantity": "adsorption energy, which is negative where it binds. With its sign turned it's the barrier to desorption, if none lies in the way of adsorption", "eV": {"r²SCAN+rVV10": -0.97, "HSE06-D3(BJ)": -1.06, "optB88-vdW": -1.14, "rev-vdW-DF2": -0.82, "ωB97M-V": -1.01}, "agreement": "The slab's 5 methods with dispersion agree on the sign, and span 0.32 eV, or 33% of r²SCAN+rVV10's value."}, "relaxed_poses_above_the_lowest_in_r²SCAN+rVV10_eV": "0.00 (it reacted), 0.00 (it reacted), 0.34, 0.36, 0.37, 0.38, 0.50. These are the relaxations' own energies, before any search for a lower magnetic state.", "held_by": "1 hydrogen bond between its O and the face's H", "shortest_distances_Å": {"its O to the face's H": 2.3}, "states": {"the surface alone": {"bonded_neighbours_Å": {"N67": "H88 1.01, Si60 1.71, Si52 1.74", "H102": "N100 1.01"}, "bader_charges_e": {"N67": -2.05, "H102": 0.38}, "gap_eV": {"r²SCAN+rVV10": 3.77, "HSE06-D3(BJ)": 4.4}, "band_edges_from_the_vacuum_eV": {"r²SCAN+rVV10": {"highest_filled": -4.53, "lowest_empty": -0.76}, "HSE06-D3(BJ)": {"highest_filled": -5.15, "lowest_empty": -0.75}}, "dipole_e_Å": 0.48}, "the free molecule": {"bonded_neighbours_Å": {"Co112": "C117 1.75, C113 1.78, C115 1.78, C111 1.94, C110 1.97, Co119 2.45", "H135": "C111 1.08"}, "bader_charges_e": {"Co112": 0.66, "H135": 0.1}, "homo_lumo_gap_eV": {"r²SCAN+rVV10": 2.75, "HSE06-D3(BJ)": 3.96}}, "the bound molecule": {"bonded_neighbours_Å": {"N67": "H88 1.02, Si60 1.73, Si52 1.77", "H102": "N100 1.00", "Co112": "C117 1.75, C113 1.78, C115 1.78, C111 1.95, C110 1.96, Co119 2.45", "H135": "C111 1.09"}, "bader_charges_e": {"N67": -1.98, "H102": 0.41, "Co112": 0.66, "H135": 0.15, "sum over the atoms from the gas": -0.04}, "gap_eV": {"r²SCAN+rVV10": 1.61, "HSE06-D3(BJ)": 2.98}, "dipole_e_Å": 0.13}}, "vibrations": {"method": "r²SCAN+rVV10, harmonic, with imaginary wavenumbers written as negative", "moving_atoms": "C12H10Co2O6", "zero_point_energy_less_the_reactants_eV": 0.02, "wavenumbers_per_cm": [3121, 3107, 3106, 3102, 3098, 3088, 3082, 3024, 3012, 3006, 2128, 2081, 2076, 2053, 2045, 2026, 1564, 1509, 1495, 1492, 1481, 1477, 1468, 1411, 1383, 1374, 1243, 1222, 1209, 1041, 1039, 963, 951, 945, 931, 898, 879, 781, 623, 617, 586, 575, 572, 565, 564, 555, 539, 525, 524, 507, 504, 500, 490, 471, 468, 446, 442, 423, 421, 390, 383, 374, 354, 326, 305, 267, 266, 249, 217, 184, 143, 121, 113, 109, 99, 94, 93, 88, 83, 77, 72, 69, 57, 52, 45, 39, 32, 25, 24, 9]}, "positions_Å": "Si52 4.78 7.95 11.64; Si60 4.32 10.70 12.28; N67 5.23 9.29 12.70; H88 6.19 9.58 12.82; N100 6.98 7.34 13.97; H102 6.32 8.02 14.32; C106 2.57 7.80 17.08; C107 3.03 9.15 17.65; C108 2.16 10.26 17.05; C109 2.90 9.14 19.17; C110 4.44 9.38 17.20; C111 5.16 9.43 16.08; Co112 6.16 8.45 17.44; C113 6.23 8.32 19.22; O114 6.27 8.24 20.36; C115 7.87 8.45 16.92; O116 8.97 8.45 16.62; C117 5.74 6.81 17.00; O118 5.50 5.73 16.70; Co119 5.75 10.86 17.25; C120 4.84 12.17 16.54; O121 4.27 13.04 16.06; C122 5.73 11.30 18.98; O123 5.71 11.59 20.08; C124 7.35 11.31 16.61; O125 8.39 11.58 16.20; H126 1.50 7.67 17.27; H127 3.10 6.97 17.56; H128 2.76 7.74 16.01; H129 2.29 10.33 15.97; H130 1.11 10.06 17.26; H131 2.42 11.23 17.50; H132 3.48 8.34 19.62; H133 3.23 10.09 19.60; H134 1.85 9.00 19.45; H135 5.05 9.37 15.00"}, "notes_on_the_binding": ["In ωB97M-V the atoms' moments differ much from r²SCAN+rVV10's in the free molecule and the bound molecule."], "reactions": [{"sort": "loss of its CO to the gas", "equation": "CCTBA → Co₂(CO)₅(C₆H₁₀)* + CO", "reacting_bonds": {"where_the_path's_search_began": "at an NH₂ bonded to one Si", "bonds_to_form": ["Co112–N100"], "bonds_to_break": ["Co112–C115"]}, "outcome": "One saddle was found on the path.", "reference": "Its energies count from another form of the surface, 0.02 eV below the prepared one in r²SCAN+rVV10, unlike the binding's. A barrier from the bound molecule, and the rates, take each state from its own form of the surface, and the plain difference of the two states' energies is 0.02 eV smaller.", "values": [{"quantity": "barrier, from the bound molecule to the highest saddle", "eV": {"r²SCAN+rVV10": 1.49, "HSE06-D3(BJ)": 1.34, "optB88-vdW": 1.27, "rev-vdW-DF2": 1.37, "ωB97M-V": 1.24}, "agreement": "The slab's 5 methods with dispersion span 0.25 eV, or 17% of r²SCAN+rVV10's value."}, {"quantity": "energy of the highest saddle, from the reactants apart", "eV": {"r²SCAN+rVV10": 0.52, "HSE06-D3(BJ)": 0.28, "optB88-vdW": 0.13, "rev-vdW-DF2": 0.55, "ωB97M-V": 0.23}, "agreement": "The slab's 5 methods with dispersion agree on the sign, and span 0.42 eV, or 81% of r²SCAN+rVV10's value."}, {"quantity": "reaction energy with all the products on the surface, from the reactants apart", "eV": {"r²SCAN+rVV10": -0.14, "HSE06-D3(BJ)": -0.33, "optB88-vdW": -0.46, "rev-vdW-DF2": -0.04, "ωB97M-V": -0.38}, "agreement": "The slab's 5 methods with dispersion agree on the sign, and span 0.42 eV, or 300% of r²SCAN+rVV10's value."}, {"quantity": "reaction energy with the by-product in the gas, from the reactants apart", "eV": {"r²SCAN+rVV10": 0.1, "HSE06-D3(BJ)": -0.06, "optB88-vdW": -0.15, "rev-vdW-DF2": 0.17, "ωB97M-V": -0.13}, "agreement": "The slab's 5 methods with dispersion disagree on the sign, and span 0.32 eV, or 320% of r²SCAN+rVV10's value."}, {"quantity": "desorption energy of the by-product, which includes the surface's relaxation afterwards, with no barrier searched for", "eV": {"r²SCAN+rVV10": 0.25, "HSE06-D3(BJ)": 0.27, "optB88-vdW": 0.31, "rev-vdW-DF2": 0.22, "ωB97M-V": 0.25}, "agreement": "The slab's 5 methods with dispersion agree on the sign, and span 0.09 eV, or 36% of r²SCAN+rVV10's value."}], "notes": ["In HSE06-D3(BJ) the atoms' moments differ much from r²SCAN+rVV10's in the saddle.", "In ωB97M-V the atoms' moments differ much from r²SCAN+rVV10's in the arriving gas, the path's start, the saddle, the path's end and the surface after the step."], "states": [{"state": "the path's start", "is": "a minimum", "energy_eV": -0.84, "lengths_Å": {"Co112–N100": 3.88, "Co112–C115": 1.78}, "bonded_neighbours_Å": {"N100": "H102 1.01, H101 1.01, Si64 1.70", "Co112": "C117 1.75, C115 1.78, C113 1.79, C111 1.95, C110 1.97, Co119 2.46", "C115": "O116 1.14, Co112 1.78"}, "bader_charges_e": {"N100": -1.61, "Co112": 0.66, "C115": 1.01, "sum over the atoms from the gas": -0.04}, "gap_eV": {"r²SCAN+rVV10": 1.63, "HSE06-D3(BJ)": 3.0}, "dipole_e_Å": 0.1}, {"state": "the saddle", "is": "a saddle", "energy_eV": 0.52, "lengths_Å": {"Co112–N100": 3.04, "Co112–C115": 2.81}, "angles_deg": {"C115–Co112–N100": 62}, "imaginary_wavenumber_per_cm": 101, "bonded_neighbours_Å": {"N100": "H102 1.01, H101 1.01, Si64 1.71", "Co112": "C117 1.73, C113 1.76, C111 1.92, C110 1.96, Co119 2.38", "C115": "O116 1.13"}, "bader_charges_e": {"N100": -1.6, "Co112": 0.69, "C115": 1.16}, "gap_eV": {"r²SCAN+rVV10": 1.76, "HSE06-D3(BJ)": 2.82}, "dipole_e_Å": -0.07}, {"state": "the path's end", "is": "a minimum", "energy_eV": -0.14, "lengths_Å": {"Co112–N100": 2.16, "Co112–C115": 4.11}, "bonded_neighbours_Å": {"N100": "H102 1.02, H101 1.02, Si64 1.77, Co112 2.16", "Co112": "C117 1.73, C113 1.76, C111 1.92, C110 1.95, N100 2.16, Co119 2.42", "C115": "O116 1.13"}, "bader_charges_e": {"N100": -1.53, "Co112": 0.74, "C115": 1.21}, "gap_eV": {"r²SCAN+rVV10": 2.45, "HSE06-D3(BJ)": 3.57}, "dipole_e_Å": -0.28}, {"state": "the surface after the step", "is": "a minimum", "lengths_Å": {"Co112–N100": 2.17}, "bonded_neighbours_Å": {"N100": "H102 1.02, H101 1.02, Si64 1.78, Co112 2.17", "Co112": "C117 1.73, C113 1.76, C111 1.92, C110 1.95, N100 2.17, Co119 2.42"}, "bader_charges_e": {"N100": -1.52, "Co112": 0.73}, "gap_eV": {"r²SCAN+rVV10": 2.46, "HSE06-D3(BJ)": 3.57}, "band_edges_from_the_vacuum_eV": {"r²SCAN+rVV10": {"highest_filled": -5.58, "lowest_empty": -3.13}, "HSE06-D3(BJ)": {"highest_filled": -6.09, "lowest_empty": -2.52}}, "dipole_e_Å": -0.29}, {"state": "the leaving gas", "is": "a molecule of CO", "bonded_neighbours_Å": {"C115": "O116 1.13"}, "bader_charges_e": {"C115": 1.21}, "homo_lumo_gap_eV": {"r²SCAN+rVV10": 7.82, "HSE06-D3(BJ)": 9.19}}], "vibrations_at_its_top": {"method": "r²SCAN+rVV10, harmonic, with imaginary wavenumbers written as negative", "moving_atoms": "C12H10Co2O6", "zero_point_energy_less_the_reactants_eV": -0.06, "wavenumbers_per_cm": [3211, 3110, 3104, 3098, 3096, 3093, 3078, 3023, 3013, 3000, 2151, 2102, 2052, 2045, 2017, 2008, 1597, 1506, 1495, 1492, 1475, 1472, 1467, 1411, 1384, 1376, 1244, 1226, 1210, 1044, 1040, 970, 951, 930, 915, 887, 807, 763, 612, 606, 587, 574, 570, 559, 557, 552, 535, 529, 518, 505, 497, 469, 458, 447, 431, 419, 413, 377, 369, 354, 304, 290, 272, 246, 237, 227, 209, 181, 152, 119, 107, 103, 96, 90, 90, 86, 80, 79, 77, 67, 65, 50, 47, 40, 38, 33, 26, 20, 13, -100]}, "positions_Å": {"the saddle": "Si64 7.89 7.48 12.55; N100 6.96 7.42 13.99; H101 6.09 7.91 14.11; H102 6.98 6.56 14.52; C106 9.12 11.97 16.73; C107 9.31 10.82 17.73; C108 10.81 10.66 18.02; C109 8.55 11.11 19.02; C110 8.84 9.56 17.08; C111 8.82 8.94 15.90; Co112 7.07 8.81 16.69; C113 6.16 8.64 18.19; O114 5.68 8.62 19.23; C115 4.97 6.99 16.24; O116 4.19 6.50 16.89; C117 6.19 10.14 16.01; O118 5.64 11.07 15.62; Co119 9.01 7.62 17.36; C120 10.70 7.26 17.05; O121 11.79 7.02 16.78; C122 8.91 7.58 19.13; O123 8.87 7.54 20.28; C124 8.22 6.16 16.78; O125 7.70 5.21 16.41; H126 9.46 12.91 17.17; H127 8.07 12.09 16.46; H128 9.71 11.77 15.83; H129 11.35 10.42 17.10; H130 11.21 11.59 18.42; H131 10.99 9.86 18.75; H132 7.49 11.25 18.83; H133 8.66 10.29 19.74; H134 8.94 12.02 19.49; H135 9.23 9.01 14.90", "the surface after the step": "Si64 7.91 7.51 12.56; N100 6.94 7.49 14.06; H101 6.00 7.84 13.91; H102 6.85 6.53 14.38; C106 8.81 11.93 16.96; C107 8.76 10.66 17.84; C108 10.08 10.55 18.60; C109 7.59 10.75 18.82; C110 8.63 9.48 16.93; C111 9.09 9.07 15.74; Co112 7.23 8.64 15.87; C113 6.01 7.95 16.94; O114 5.28 7.55 17.73; C117 6.32 10.06 15.51; O118 5.70 11.03 15.42; Co119 9.06 7.54 17.02; C120 10.77 7.25 16.88; O121 11.89 7.02 16.72; C122 8.68 7.41 18.75; O123 8.47 7.29 19.87; C124 8.36 6.10 16.34; O125 7.84 5.14 15.94; H126 8.92 12.81 17.59; H127 7.90 12.05 16.38; H128 9.67 11.87 16.28; H129 10.92 10.45 17.91; H130 10.24 11.45 19.20; H131 10.08 9.69 19.27; H132 6.64 10.87 18.29; H133 7.52 9.85 19.44; H134 7.72 11.61 19.48; H135 9.84 9.35 15.01"}}, {"sort": "addition of the face's N–H to its C₆H₁₀ ligand and its Co2", "equation": "N–H* + CCTBA → N–Co₂(CO)₆(C₆H₁₀·H)*, with further changes of bonds", "reacting_bonds": {"where_the_path's_search_began": "at an NH₂ bonded to one Si, with that group's own hydrogen", "bonds_to_form": ["H104–C110", "Co112–N103"], "bonds_to_break": ["N103–H104"], "bonds_free_to_break_or_stay": ["Co112–C110"]}, "outcome": "One saddle was found on the path. Another proposed path has a saddle 0.12 eV lower in r²SCAN+rVV10, but was passed over, as its product was poorer or its other stages higher or not found.", "doubts": ["Some of these results are doubtful; see the notes after them."], "values": [{"quantity": "barrier, from the bound molecule to the highest saddle", "eV": {"r²SCAN+rVV10": 2.37, "HSE06-D3(BJ)": 2.23, "optB88-vdW": 2.25, "rev-vdW-DF2": 2.26, "ωB97M-V": 2.29}, "agreement": "The slab's 5 methods with dispersion span 0.14 eV, or 6% of r²SCAN+rVV10's value."}, {"quantity": "energy of the highest saddle, from the reactants apart", "eV": {"r²SCAN+rVV10": 1.4, "HSE06-D3(BJ)": 1.17, "optB88-vdW": 1.11, "rev-vdW-DF2": 1.44, "ωB97M-V": 1.28}, "agreement": "The slab's 5 methods with dispersion agree on the sign, and span 0.33 eV, or 24% of r²SCAN+rVV10's value."}, {"quantity": "reaction energy with all the products on the surface, from the reactants apart", "eV": {"r²SCAN+rVV10": -0.17, "HSE06-D3(BJ)": -0.43, "optB88-vdW": -0.37, "rev-vdW-DF2": -0.1, "ωB97M-V": -0.12}, "agreement": "The slab's 5 methods with dispersion agree on the sign, and span 0.33 eV, or 194% of r²SCAN+rVV10's value."}], "notes": ["In ωB97M-V the atoms' moments differ much from r²SCAN+rVV10's in the arriving gas."], "states": [{"state": "the saddle", "is": "a saddle", "energy_eV": 1.4, "lengths_Å": {"H104–C110": 1.23, "Co112–N103": 2.01, "N103–H104": 1.58, "Co112–C110": 2.14}, "angles_deg": {"N103–H104–C110": 157, "Co112–C110–H104": 59, "H104–N103–Co112": 60, "C110–Co112–N103": 83}, "imaginary_wavenumber_per_cm": 459, "bonded_neighbours_Å": {"N103": "H105 1.01, Si71 1.70, Co112 2.01", "H104": "C110 1.23, Co112 1.84", "C110": "H104 1.23, C111 1.35, C107 1.54, Co112 2.14", "Co112": "C115 1.76, C117 1.76, C113 1.83, C110 2.14, H104 1.84, N103 2.01, Co119 2.54"}, "bader_charges_e": {"N103": -1.6, "H104": 0.29, "C110": -0.29, "Co112": 0.84, "sum over the atoms from the gas": 0.1}, "gap_eV": {"r²SCAN+rVV10": 1.32, "HSE06-D3(BJ)": 2.56}, "dipole_e_Å": 0.1, "other_bonds_since_the_reactants": "C113–Co119 formed, and C110–Co119 and C111–Co112 parted"}, {"state": "the path's end", "is": "a minimum", "energy_eV": -0.17, "lengths_Å": {"H104–C110": 1.09, "Co112–N103": 2.29, "N103–H104": 2.84, "Co112–C110": 2.21}, "bonded_neighbours_Å": {"N103": "H105 1.02, C115 1.43, Si71 1.78, Co112 2.29", "H104": "C110 1.09", "C110": "H104 1.09, C111 1.36, C107 1.53, Co112 2.21", "Co112": "C117 1.73, C113 1.80, C115 1.80, C111 2.08, C110 2.21, N103 2.29, Co119 2.42"}, "bader_charges_e": {"N103": -1.49, "H104": 0.05, "C110": -0.14, "Co112": 0.69, "sum over the atoms from the gas": 0.14}, "gap_eV": {"r²SCAN+rVV10": 2.61, "HSE06-D3(BJ)": 3.72}, "dipole_e_Å": -0.28, "other_bonds_since_the_reactants": "N103–C115 and C113–Co119 formed, and C110–Co119 parted"}], "notes_on_the_results": {"doubts": ["By the path's end, N103–C115 formed too. The energies include that."]}}], "other_sorts_that_were_searched": [{"sort": "a reaction in which the face's Si–N bond parts", "equation": "CCTBA → Co₂C₁₂H₁₀O₆*, with new covalent bonds", "outcome": "A proposed pose had this reaction, but DFT found no way to it from the gas."}], "rates": {"about": "Rates are by transition-state theory, from each named method's energies on r²SCAN+rVV10's structures, with a value for each temperature. The spread is the range of the methods' logarithms. rev-vdW-DF2 and optB88-vdW are close kin, so their agreement shows little. Gases are ideal, with their translation, rigid rotation, symmetry number and spin. Calculated vibrations are r²SCAN+rVV10's harmonic ones, of the whole molecule and of the surface's light atoms that it engages. A small imaginary one counts as real, and any under 50 cm⁻¹ is raised to that. Estimated vibrations come from a rule of ours, which turns a gas's rigid motions into soft vibrations and is fitted to calculated ones, so their prefactors are only typical ones. On 919 calculated states, most of them outside that fit, it misses the free energy's thermal part by 12% on average (about 13-fold in a rate at 280 °C), and by far more with bulky ligands, so it's shifted to match a like calculated state where there is one. Every site is taken to cover 0.2 nm², to match the calculated one, to ignore its neighbours and to trap each molecule that strikes it while it's empty. Desorption follows from that by detailed balance. “At once” marks a constant over kT/h, about 10¹³ s⁻¹, where this theory fails and no spread is given. A reaction's rate is how fast an unreacted site is converted for good, if that were its only reaction. A product can fall back until its by-product leaves, or until a further step uses it up, which is assumed to take a second. Only the time that a site spends unreacted is counted, so a rate can exceed that step's. The rate includes the wait for a molecule, so it can't exceed the collisions, and methods that all reach that limit may still differ on the barrier. Tunnelling, other conformers and a weakly bound molecule's free gliding are left out, so the spread isn't the whole error. These are single steps on an ideal face, and not rates of growth.", "celsius": [150, 250, 350, 450], "gas_pressure_Pa": 10, "log10_collisions_with_a_site_per_second": [4.1, 4.1, 4.0, 4.0], "the_whole_molecule": {"vibrations": "calculated", "entropy_of_adsorption_J_per_mol_K_at_250_C_and_1_bar": -209, "desorption": {"log10_prefactor_per_second_at_250_C": 18.8, "arrhenius_activation_energy_eV_at_250_C": {"r²SCAN+rVV10": 0.87, "rev-vdW-DF2": 0.71, "optB88-vdW": 1.04, "HSE06-D3(BJ)": 0.96, "ωB97M-V": 0.91}, "log10_rate_constant_per_second": {"r²SCAN+rVV10": [8.4, 10.4, 11.7, 12.7], "rev-vdW-DF2": [10.2, 11.9, 13.0, "at once"], "optB88-vdW": [6.4, 8.8, 10.4, 11.5], "HSE06-D3(BJ)": [7.3, 9.5, 11.0, 12.0], "ωB97M-V": [7.9, 10.0, 11.4, 12.4], "spread": [3.8, 3.1, 2.6, null]}}, "log10_share_of_sites_taken_if_it_did_not_react": {"r²SCAN+rVV10": [-4.3, -6.3, -7.7, -8.7], "rev-vdW-DF2": [-6.1, -7.8, -8.9, -9.7], "optB88-vdW": [-2.3, -4.7, -6.3, -7.5], "HSE06-D3(BJ)": [-3.2, -5.5, -7.0, -8.0], "ωB97M-V": [-3.8, -5.9, -7.4, -8.4], "spread": [3.8, 3.1, 2.6, 2.2]}}, "reactions": [{"equation": "CCTBA → Co₂(CO)₅(C₆H₁₀)* + CO", "vibrations": "calculated", "over_its_transition_state_from_the_bound_molecule": {"log10_prefactor_per_second_at_250_C": 14.6, "arrhenius_activation_energy_eV_at_250_C": {"r²SCAN+rVV10": 1.47, "rev-vdW-DF2": 1.35, "optB88-vdW": 1.25, "HSE06-D3(BJ)": 1.32, "ωB97M-V": 1.22}, "log10_rate_constant_per_second": {"r²SCAN+rVV10": [-3.0, 0.4, 2.7, 4.3], "rev-vdW-DF2": [-1.5, 1.6, 3.7, 5.2], "optB88-vdW": [-0.3, 2.5, 4.5, 5.9], "HSE06-D3(BJ)": [-1.1, 1.9, 3.9, 5.4], "ωB97M-V": [0.0, 2.8, 4.7, 6.1], "spread": [3.0, 2.4, 2.0, 1.8]}}, "log10_reverse_rate_constant_per_second": {"r²SCAN+rVV10": [5.6, 7.1, 8.1, 8.8], "rev-vdW-DF2": [6.5, 7.8, 8.7, 9.4], "optB88-vdW": [6.6, 7.9, 8.8, 9.4], "HSE06-D3(BJ)": [6.3, 7.6, 8.6, 9.2], "ωB97M-V": [6.3, 7.7, 8.6, 9.2], "spread": [1.0, 0.8, 0.7, 0.6]}, "desorption_of_its_by_product": {"log10_prefactor_per_second_at_250_C": 14.0, "arrhenius_activation_energy_eV_at_250_C": {"r²SCAN+rVV10": 0.16, "rev-vdW-DF2": 0.13, "optB88-vdW": 0.22, "HSE06-D3(BJ)": 0.18, "ωB97M-V": 0.16}, "log10_rate_constant_per_second": {"r²SCAN+rVV10": [12.1, 12.5, 12.7, 12.9], "rev-vdW-DF2": [12.5, 12.8, 13.0, 13.1], "optB88-vdW": [11.4, 11.9, 12.2, 12.4], "HSE06-D3(BJ)": [11.8, 12.3, 12.5, 12.7], "ωB97M-V": [12.0, 12.4, 12.7, 12.8], "spread": [1.1, 0.9, 0.8, 0.7]}}, "log10_chance_that_a_colliding_molecule_reacts_before_it_leaves": {"r²SCAN+rVV10": [-11.4, -10.0, -9.1, -8.4], "rev-vdW-DF2": [-11.7, -10.3, -9.3, -8.5], "optB88-vdW": [-6.7, -6.2, -5.9, -5.6], "HSE06-D3(BJ)": [-8.4, -7.6, -7.1, -6.6], "ωB97M-V": [-7.9, -7.2, -6.7, -6.3], "spread": [5.0, 4.1, 3.4, 2.9]}, "log10_rate_per_site_per_second_if_it_were_the_only_reaction": {"r²SCAN+rVV10": [-7.3, -6.0, -5.0, -4.3], "rev-vdW-DF2": [-7.6, -6.2, -5.2, -4.5], "optB88-vdW": [-2.6, -2.1, -1.8, -1.6], "HSE06-D3(BJ)": [-4.3, -3.6, -3.0, -2.6], "ωB97M-V": [-3.8, -3.1, -2.7, -2.3], "spread": [5.0, 4.1, 3.4, 2.9]}}, {"equation": "N–H* + CCTBA → N–Co₂(CO)₆(C₆H₁₀·H)*, with further changes of bonds", "note": "By r²SCAN+rVV10 at 350 °C its product mostly falls back, so its rate rests on the assumed further step, and would be higher if that is quicker.", "vibrations": "calculated and estimated", "over_its_transition_state_from_the_bound_molecule": {"log10_prefactor_per_second_at_250_C": 14.6, "log10_rate_constant_per_second": {"r²SCAN+rVV10": [-12.7, -7.5, -4.0, -1.4], "rev-vdW-DF2": [-11.4, -6.5, -3.1, -0.6], "optB88-vdW": [-11.3, -6.4, -3.0, -0.6], "HSE06-D3(BJ)": [-11.1, -6.2, -2.8, -0.4], "ωB97M-V": [-11.8, -6.8, -3.3, -0.9], "spread": [1.6, 1.3, 1.2, 1.0]}}, "log10_rate_per_site_per_second_if_it_were_the_only_reaction": {"r²SCAN+rVV10": [-17.0, -13.9, -12.3, -12.3], "rev-vdW-DF2": [-17.5, -14.3, -12.8, -12.8], "optB88-vdW": [-13.6, -11.1, -10.5, -10.9], "HSE06-D3(BJ)": [-14.3, -11.6, -10.2, -10.5], "ωB97M-V": [-15.6, -12.9, -12.6, -12.7], "spread": [3.9, 3.2, 2.6, 2.3]}}]}, "notes_on_the_results": {"doubts": ["The search for poses also met a reacted state at about -1.3 eV in r²SCAN+rVV10, below the bound molecule and every product on the surface that is given. No path to it is given, so the molecule may be held more firmly than these values and rates suggest."]}, "run_times": ["placing of the adsorbate's starts, by geometry alone: 7 s on 4 vCPUs (AMD EPYC).", "relaxations with a learned potential, and not DFT, 2 runs (135 atoms): 2 to 71 s each on one shared H100.", "anneals by molecular dynamics, and relaxations with a learned potential, and not DFT, 4 runs (133 to 135 atoms): 14 to 63 s each on one shared H100.", "search for poses with the learned potential PET-MAD-S 1.6.0 and D3 (135 atoms): 2,324 s on 16 vCPUs (AMD EPYC).", "r²SCAN+rVV10 relaxation in our DFT code, with the learned potential PET-MAD choosing the steps, 15 runs (105 to 135 atoms): 35 to 170 s each on 16 vCPUs (AMD EPYC, Intel Xeon).", "r²SCAN+rVV10 single point in our DFT code, with a search for lower electronic states, 15 runs (105 to 135 atoms): 43 to 384 s each on 16 vCPUs (AMD EPYC, Intel Xeon).", "r²SCAN+rVV10 relaxation of a molecule in our DFT code, with the learned potential PET-MAD choosing the steps (30 atoms): 45 s on 16 vCPUs (AMD EPYC).", "r²SCAN+rVV10 single point of a molecule in our DFT code, with a search for lower electronic states (30 atoms): 85 s on 16 vCPUs (AMD EPYC).", "search for the step's paths with the learned potential PET-MAD and D3(BJ), 2 runs (135 atoms): 6,693 to 7,169 s each on 16 vCPUs (AMD EPYC).", "first guesses at the step's saddles with the learned potential PET-MAD and D3(BJ), 2 runs (135 atoms): 735 to 784 s each on 16 vCPUs (AMD EPYC).", "searches for saddles and their ends with a learned potential, and not DFT, 6 runs (135 atoms): 36 to 618 s each on one shared H100.", "turning groups about their bonds, with no energies, 2 runs: 3 to 4 s each on 4 vCPUs (AMD EPYC).", "checks of the proposed structures with the learned potential PET-MAD and D3(BJ), 2 runs (135 atoms): 522 to 545 s each on 8 vCPUs (AMD EPYC).", "r²SCAN+rVV10 search for saddles and their ends in our DFT code, with the learned potential PET-MAD choosing the steps, 3 runs (135 atoms): 1,267 to 11,498 s each on 32 vCPUs (AMD EPYC, Intel Xeon).", "r²SCAN+rVV10 relaxation of a molecule in our DFT code, with the learned potential PET-MAD choosing the steps (2 atoms): 14 s on 8 vCPUs (AMD EPYC).", "r²SCAN+rVV10 single point of a molecule in our DFT code, with a search for lower electronic states (2 atoms): 12 s on 8 vCPUs (AMD EPYC).", "rev-vdW-DF2 single point of a molecule in our DFT code, with a search for lower electronic states (30 atoms): 55 s on 16 vCPUs (Intel Xeon).", "optB88-vdW single point of a molecule in our DFT code, with a search for lower electronic states (30 atoms): 40 s on 16 vCPUs (Intel Xeon).", "HSE06-D3(BJ) single point of a molecule in our DFT code, with a search for lower electronic states (30 atoms): 585 s on 16 vCPUs (Intel Xeon).", "ωB97M-V single point of a molecule in our DFT code, with a search for lower electronic states (30 atoms): 1,501 s on 16 vCPUs (Intel Xeon).", "rev-vdW-DF2 single point of a molecule in our DFT code, with a search for lower electronic states (2 atoms): 11 s on 8 vCPUs (AMD EPYC).", "optB88-vdW single point of a molecule in our DFT code, with a search for lower electronic states (2 atoms): 11 s on 8 vCPUs (AMD EPYC).", "HSE06-D3(BJ) single point of a molecule in our DFT code, with a search for lower electronic states (2 atoms): 11 s on 8 vCPUs (AMD EPYC).", "ωB97M-V single point of a molecule in our DFT code, with a search for lower electronic states (2 atoms): 24 s on 8 vCPUs (AMD EPYC).", "rev-vdW-DF2 single point in our DFT code, with a search for lower electronic states, 4 runs (105 to 135 atoms): 30 to 124 s each on 16 vCPUs (AMD EPYC, Intel Xeon).", "optB88-vdW single point in our DFT code, with a search for lower electronic states, 4 runs (105 to 135 atoms): 30 to 145 s each on 16 vCPUs (AMD EPYC, Intel Xeon).", "HSE06-D3(BJ) single point in our DFT code, with a search for lower electronic states, 3 runs (105 to 135 atoms): 366 to 1,913 s each on 16 vCPUs (Intel Xeon).", "ωB97M-V single point in our DFT code, with a search for lower electronic states, 3 runs (105 to 135 atoms): 1,256 to 4,887 s each on 16 vCPUs (AMD EPYC, Intel Xeon).", "rev-vdW-DF2 single points on 4 structures in our DFT code, with a search for lower electronic states (135 atoms): 357 s on 16 vCPUs (Intel Xeon).", "optB88-vdW single points on 4 structures in our DFT code, with a search for lower electronic states (135 atoms): 180 s on 16 vCPUs (AMD EPYC).", "HSE06-D3(BJ) single points on 4 structures in our DFT code, with a search for lower electronic states (135 atoms): 8,057 s on 16 vCPUs (Intel Xeon).", "ωB97M-V single points on 4 structures in our DFT code, with a search for lower electronic states (135 atoms): 13,062 s on 16 vCPUs (AMD EPYC).", "r²SCAN+rVV10 search for saddles and their ends in our DFT code, with the learned potential PET-MAD choosing the steps, 2 runs (135 atoms): 4,770 to 5,747 s each on 16 vCPUs (Intel Xeon).", "HSE06-D3(BJ) single point in our DFT code, with a search for lower electronic states (105 atoms): 18 s on one H200.", "ωB97M-V single point in our DFT code, with a search for lower electronic states (105 atoms): 25 s on one H200.", "rev-vdW-DF2 single points on 3 structures in our DFT code, with a search for lower electronic states (135 atoms): 428 s on 16 vCPUs (Intel Xeon).", "optB88-vdW single points on 3 structures in our DFT code, with a search for lower electronic states (135 atoms): 438 s on 16 vCPUs (Intel Xeon).", "HSE06-D3(BJ) single points on 3 structures in our DFT code, with a search for lower electronic states (135 atoms): 2,058 s on 16 vCPUs (Intel Xeon).", "ωB97M-V single points on 3 structures in our DFT code, with a search for lower electronic states (135 atoms): 21,347 s on 16 vCPUs (Intel Xeon).", "r²SCAN+rVV10 force constants by finite differences in our DFT code, 14 runs (30 to 135 atoms): 515 to 1,745 s each on 16 vCPUs (AMD EPYC, Intel Xeon).", "r²SCAN+rVV10 force constants by finite differences in our DFT code (2 atoms): 90 s on 8 vCPUs (Intel Xeon)."]}